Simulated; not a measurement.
{"material": "amorphous Ge₂₇In₁₅Te₅₈", "nominal_atomic_percent": {"Ge": 27.0, "In": 15.0, "Te": 58.0}, "how_its_cells_were_made": "A learned potential (a NEP) cooled 6 melts of about 100 atoms (starting temperature 1200 K) at 0.7 to 2.1 K/ps, under 0.3 GPa, and another, PET-MAD, annealed them. VASP, in r²SCAN+rVV10 without spin, then relaxed each glass's atoms and volume at 0 K. The melts were cooled under a load, which was chosen to bring six trial glasses near their measured densities. So fast a quench leaves more disorder than a real glass has, and the composition may really crystallise or unmix.", "cell": "Number 5 of 6. One cell's values scatter about the glass's.", "atoms_in_the_cell": {"Ge": 26, "In": 14, "Te": 56}, "structure": {"method": "A learned potential's quench, last relaxed in r²SCAN+rVV10 by our DFT code.", "cubic_cell_side_angstrom": 14.743, "positions_angstrom": {"Ge": [[9.45, 11.55, 3.08], [7.07, 5.49, 13.39], [14.19, 7.42, 1.42], [4.18, 2.51, 11.0], [12.84, 7.92, 10.43], [5.21, 11.3, 9.82], [7.05, 8.45, 10.88], [13.14, 13.24, 1.3], [13.22, 4.28, 10.62], [0.61, 6.12, 5.14], [12.47, 4.18, 2.07], [10.02, 2.78, 11.37], [4.01, 13.57, 9.87], [8.2, 5.36, 4.43], [4.91, 8.69, 8.32], [1.67, 10.23, 4.73], [5.19, 13.57, 6.29], [12.92, 14.71, 4.67], [1.74, 10.45, 8.96], [5.74, 9.34, 3.92], [1.31, 7.99, 8.42], [5.69, 2.92, 4.68], [0.61, 4.71, 9.22], [12.51, 1.07, 6.85], [3.39, 5.37, 13.16], [1.04, 4.49, 13.88]], "In": [[10.06, 13.44, 14.19], [1.8, 0.41, 7.52], [3.9, 12.59, 2.11], [9.0, 0.03, 6.13], [2.36, 1.17, 3.55], [8.28, 2.55, 1.28], [12.91, 11.44, 11.98], [13.87, 0.95, 13.31], [9.07, 9.19, 6.72], [2.65, 9.18, 0.94], [6.34, 8.88, 0.04], [6.81, 14.72, 12.41], [11.53, 7.29, 4.25], [8.95, 11.81, 9.97]], "Te": [[10.27, 2.26, 7.25], [11.02, 11.19, 0.84], [7.71, 8.51, 2.46], [4.55, 0.89, 8.23], [10.82, 13.35, 11.43], [7.9, 1.59, 10.39], [3.25, 6.73, 7.27], [0.84, 7.07, 10.86], [12.6, 1.68, 10.87], [13.92, 7.11, 7.22], [14.65, 12.94, 13.64], [14.39, 8.4, 3.88], [10.02, 3.35, 3.34], [14.7, 2.47, 7.11], [11.56, 6.83, 1.39], [2.62, 13.69, 5.25], [13.57, 10.39, 9.42], [9.98, 6.4, 6.4], [4.85, 3.27, 13.56], [6.03, 3.96, 2.3], [6.98, 11.88, 11.96], [3.11, 10.25, 11.18], [11.71, 0.78, 0.39], [3.17, 3.34, 5.1], [10.97, 10.13, 4.87], [4.13, 0.5, 1.52], [12.01, 8.94, 12.76], [7.08, 4.04, 6.52], [4.0, 6.01, 10.67], [0.32, 8.82, 14.2], [6.64, 0.45, 4.48], [6.86, 5.65, 10.62], [13.96, 12.63, 5.92], [4.4, 6.75, 0.41], [3.97, 0.03, 12.23], [4.52, 11.01, 14.51], [0.78, 5.21, 1.69], [8.46, 8.1, 13.2], [13.36, 5.07, 13.14], [1.39, 2.01, 14.55], [1.38, 13.26, 9.58], [9.4, 3.93, 13.73], [7.63, 14.56, 0.39], [9.47, 9.05, 9.55], [8.08, 12.38, 7.39], [1.44, 2.69, 10.91], [14.36, 1.17, 2.81], [3.34, 8.28, 3.62], [6.0, 11.89, 3.87], [13.01, 4.76, 4.68], [3.73, 10.83, 7.15], [10.69, 4.97, 10.1], [1.3, 11.57, 2.38], [12.44, 13.49, 8.06], [10.49, 14.1, 3.75], [6.5, 8.18, 6.14]]}}, "density": {"method": "The volume that VASP's r²SCAN+rVV10 gave after the learned potential's quench.", "known_error": "It was about 4% under the measured density in 32 chalcogenide glasses and films.", "g_per_cm3": 5.51}, "thermal_conductivity": {"method": "Calculated by the harmonic theory of Allen and Feldman, in r²SCAN+rVV10 without spin, by our plane-wave PAW DFT code. That relaxed the cell's atoms again at its volume, to 0.003 eV/Å, and found its force constants by perturbation theory, at 300 eV and Γ. They were interpolated to 4×4×4 wavevectors. The long-ranged forces of the Born charges are left out in this cell, where the filled and empty levels at that k-point, which may be a defect's, lie within 0.5 eV, and the levels there are smeared by 0.05 eV. A mode's diffusivity sums its couplings to the others by the heat flux, and we gave that sum's delta function a Gaussian's standard deviation of 0.32 meV, which is four spacings of the lower half of the modes. The modes have Bose–Einstein statistics, and the structure is frozen at every temperature. Anharmonicity, the long free paths of sound waves, any electrons' heat and a film's interfaces are left out.", "known_error": "It usually reads low, and it failed its check on changes. For about 35 chalcogenide glasses and films at room temperature, it gave a median of about 0.75 of the measured value, and 0.6 to 1.15 for eight in ten. Most bulk selenides read about 0.7, as did Ge₂Sb₂Te₅, the best-measured film, while one laboratory's films and two Te-rich glasses mostly read high. It followed the changes among bulk Ge–Ga–Se glasses, but among like tellurides it did worse than assuming none. Other temperatures are unchecked, and many such glasses soften or crystallise below 600 K.", "at_300_k_w_per_m_k": 0.136, "along_x_y_and_z_at_300_k_w_per_m_k": [0.138, 0.133, 0.136], "by_temperature_w_per_m_k": {"100 K": 0.127, "150 K": 0.132, "200 K": 0.134, "250 K": 0.135, "300 K": 0.136, "400 K": 0.136, "500 K": 0.137, "600 K": 0.137}, "notes_on_the_results": {"cautions": ["Its response to a field was very uneven, or off by over 10% by the program's estimate, so it was run again without the field."]}}, "notes_on_the_results": {"remarks": ["3 of the 6 melts showed Bragg peaks at first, and ended amorphous only when cooled again, faster."]}, "run_times": ["r²SCAN+rVV10 relaxation, perturbation theory with a field and Allen–Feldman sums in our DFT code (96 atoms): 995 s on 16 vCPUs (AMD EPYC).", "r²SCAN+rVV10 relaxation, perturbation theory and Allen–Feldman sums in our DFT code (96 atoms): 843 s on 16 vCPUs (AMD EPYC)."]}